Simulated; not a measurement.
{"formula": "Ag3AuI8", "space_group": "C2/m", "property": "Mössbauer parameters", "of": {"nucleus": "197Au"}, "method": {"name": "r²SCAN+rVV10", "program": "dft", "known_error": "Those of linear gold(I) were 11 to 38% too small, and those of square-planar gold(III) up to 1.9 mm/s off, most of all where the measured one is near zero."}, "notes": ["Spin–orbit coupling is left out, which can move the gradients at and beside Au and I. In our tests it moved some heavy elements' by next to nothing, and Bi's in Bi₂Se₃ by over half."], "caution": "The crystal's structure or ground state is in some doubt; see the notes after the results.", "values": {"sites": {"Au": {"isomer_shift_mm_per_s": null, "quadrupole_splitting_mm_per_s": 0.38, "Vzz_1e21_V_per_m2": 3.61, "asymmetry": 0.11, "Vzz_axis": "at 89° to its shortest bond (to I)"}}}, "structure": {"cell": {"a": 15.29, "b": 8.041, "c": 7.574, "beta": 118.48}, "sites": [["Ag", "2a", 0, 0, 0], ["Ag", "4f", 0.25, 0.25, 0.5], ["Au", "2b", 0, 0.5, 0], ["I", "4i", 0.2444, 0, 0.237], ["I", "4i", 0.2324, 0, 0.7391], ["I", "8j", -0.0029, 0.2676, 0.2483]], "relaxed_in": "r²SCAN+rVV10", "starting_structure": "a calculated one from the Alexandria database"}, "ground_state": {"method": "r²SCAN+rVV10", "program": "dft", "energy_above_hull_meV_per_atom": 20, "magnetic_order": "none"}, "notes_on_the_results": {"notes": ["The parameters are for atoms at rest. Velocities are for the γ ray of 77.3 keV. The splitting has the sign of eQVzz, for the ground level's tabulated quadrupole moment Q of +547 mb (Stone, IAEA, INDC(NDS)-0833, 2021).", "At Au the isomer shift comes out as +0.17 mm/s.", "By Löwdin's projections in the DFT code, Au's d orbitals hold 9.55 electrons, and dxy + dx²−y² − (dxz + dyz)/2 − dz² is −0.37, with z along the axis of Vzz. These counts move charge from anions to cations, so they compare only between sites with like neighbours, and to about 0.03 electron. A positive imbalance makes Vzz more positive, but uneven p orbitals, which aren't counted, often outweigh it.", "The isomer shift is against a source in Pt, from the density at the nucleus by a straight line that is fitted to the measured shifts of 12 sites. It misses those by nearly a fifth of their range, so the shift isn't given as a value.", "The remaining notes are on the crystal's structure and ground state.", "In our runs, under 1% of the halogen-rich crystals that began from a measured structure were metals without moments. So the real crystal may distort, split its valences or take moments, and have a gap, though HSE06 seldom opened one in such a metal's own structure."]}, "run_times": {"this_property": ["r²SCAN+rVV10 single point with electric field gradients (12 atoms, 448 k-points): 59 s on 16 vCPUs (Intel Xeon).", "r²SCAN+rVV10 single point with electric field gradients on a coarser k-mesh as a check (12 atoms, 245 k-points): 82 s on 4 vCPUs (Intel Xeon).", "r²SCAN+rVV10 single point (12 atoms, 245 k-points): 41 s on 16 vCPUs (Intel Xeon).", "Together these used 32 vCPU-minutes."]}}